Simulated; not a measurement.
{"formula": "BaAuSbSe3", "space_group": "P2_1/m", "property": "band gap under pressure", "method": {"name": "r²SCAN+rVV10, from cells of slightly less and more volume with the shape and atoms relaxed, at 0 K", "program": "dft", "known_error": "In our tests of r²SCAN on nine mostly stiff crystals without moments, the gap's dE/d ln V was on average 1.0 eV from the measured one and its dE/dP 7 meV per GPa, though a soft crystal's error per GPa can be many times that."}, "notes": ["The slopes leave out spin–orbit coupling, which can change them.", "The remaining notes are on the crystal's structure and ground state.", "Without spin–orbit coupling, a narrow gap in r²SCAN+rVV10 of a compound of Sb, Te, Hg or Tl can be too wide as well as too narrow.", "With spin–orbit coupling a gap in r²SCAN+rVV10 is usually too narrow, so it needn't be nearer the real one than the gap without."], "caution": "Some of these results are doubtful; see the notes after them.", "structure": {"cell": {"a": 8.507, "b": 4.247, "c": 9.461, "beta": 104.84}, "sites": [["Ba", "2e", 0.1979, 0.25, 0.2574], ["Au", "2e", 0.0894, 0.25, 0.5828], ["Sb", "2e", 0.675, 0.25, 0.1473], ["Se", "2e", 0.1037, 0.25, 0.8773], ["Se", "2e", 0.5562, 0.25, 0.8463], ["Se", "2e", 0.7366, 0.25, 0.4699]], "relaxed_in": "r²SCAN+rVV10", "starting_structure": "a calculated one from the Alexandria database"}, "values": {"gap_slope_with_pressure_meV_per_GPa": null, "gap_slope_with_log_volume_eV": null, "least_direct_gap_slope_with_log_volume_eV": null, "hydrostatic_bulk_modulus_GPa": 37.2}, "ground_state": {"method": "r²SCAN+rVV10", "program": "dft", "energy_above_hull_meV_per_atom": 116, "band_gap_eV": 0.56, "band_gap_with_spin_orbit_eV": 0.46, "magnetic_order": "none"}, "notes_on_the_results": {"notes": ["With 2% less and more volume (steps of 0.02 in ln V), and the shape and atoms relaxed, the pressure changes by +0.77 and −0.72 GPa, which is a bulk modulus of 37.2 GPa. Each 1% of volume changes a by 0.75%, b by 0.10% and c by 0.09%, and the angles too.", "The r²SCAN+rVV10 gap changes by +80 meV when squeezed and by −112 meV when stretched. Those make no single slope. The squeezed side alone gives a dE/d ln V of −4.01 eV and the stretched side −5.62, and neither counts as a result.", "The least direct gap changes by +44 meV when squeezed and by −81 meV when stretched. Those make no single slope. The squeezed side alone gives a dE/d ln V of −2.22 eV and the stretched side −4.03, and neither counts as a result.", "The remaining notes are on the crystal's structure and ground state.", "Started from a learned potential's guess instead, DFT relaxes the crystal into another form, with space group P2_1/m and 27.21 Å³ per atom, which is 40 meV per atom lower, and which the energy above the hull doesn't count."]}, "run_times": {"this_property": ["r²SCAN+rVV10 relaxation in a fixed cell, 9 runs (12 atoms, 120 k-points): from 15 s (4 steps) to 61 s (8 steps) on 16 vCPUs, summing to 5.8 min.", "r²SCAN+rVV10 single point with band energies, 3 runs (12 atoms, 72 k-points, bands at 58 k-points): 13 to 21 s each on 16 vCPUs (Intel Xeon), summing to 52 s.", "Together these used 1.8 vCPU-hours."]}}